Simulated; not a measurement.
{"formula": "Mg", "space_group": "P6_3/mmc", "property": "the optical frequencies, with the atoms that move in each", "method": {"name": "lattice dynamics at Γ, starting from the crystal as relaxed in HSEsol", "program": "our DFT code", "run_in": "HSEsol", "as_run": ["Our DFT code calculated the vibrations at Γ from displacements in HSEsol, for the relaxed crystal. No second code here has checked a metal's vibrations in a hybrid."], "in_general": "The harmonic frequencies at the zone centre of the primitive cell are calculated in the ground state's own method and magnetic order, for a metal or an insulator. They leave out the longitudinal shift, anharmonicity and the rest of the zone, so they can't show that a crystal is stable. Against 15 or more crystals' measurements, r²SCAN's and HSE06's highest frequency was typically 2 or 3% off, more if soft. Our DFT code gives the force constants, or VASP the forces on displaced atoms, from which our own scripts take them. The scripts impose the crystal's symmetry and the acoustic sum rule, and find the modes."}, "caution": "Some of these results are doubtful; see the notes after them.", "structure": {"cell": {"a": 3.197, "c": 5.091}, "sites": [["Mg", "2c", "1/3", "2/3", 0.25]], "relaxed_in": "HSEsol", "starting_structure": "a measured one from the Crystallography Open Database"}, "values": {"lowest_optical_vibration_at_Γ_in_cm⁻¹": 135, "highest_vibration_at_Γ_without_the_longitudinal_shift_in_cm⁻¹": 264}, "notes_on_the_results": {"notes": ["Our DFT code calculated the vibrations at Γ from displacements in HSEsol, for the relaxed crystal. No second code here has checked a metal's vibrations in a hybrid.", "Optical vibrations at Γ in cm⁻¹: 135 (×2), 264.", "The root mean square of all the frequencies at Γ, with the three acoustic ones as zero, is 133 cm⁻¹."]}, "run_times": {"this_calculation": ["Our DFT code, HSEsol finite-difference Γ-point phonons with their ground state (2 atoms, 5,733 k-points): 1.9 min on 32 vCPUs (AMD EPYC).", "Our DFT code, r²SCAN single point with band energies (2 atoms, 1,152 k-points, bands at 356 k-points): 3 s on 4 vCPUs (AMD EPYC).", "Together these used 60 vCPU-minutes."]}}